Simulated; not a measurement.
{"material": "amorphous As₂₅Sn₇Se₆₈", "family": "infrared chalcogenide glasses", "design": {"base": "Se", "second": "As", "second_percent": 25, "third": "Sn", "third_percent": 7, "fourth": null, "fourth_percent": 0}, "nominal_atomic_percent": {"As": 25.0, "Se": 68.0, "Sn": 7.0}, "method": "One cell of this glass, which learned potentials quenched from the melt and DFT then relaxed. One cell's values scatter about the glass's. The melts were cooled under a load, which was chosen to bring six trial glasses near their measured densities. So fast a quench leaves more disorder than a real glass has, and the composition may really crystallise or unmix. VASP then calculated the cells in r²SCAN+rVV10 at one k-point, without spin. A cell counts as relaxed if no force is over 0.15 eV/Å. A learned potential proposes how the ions follow a strain or a field, and directions in which it slides are pinned. That can leave one cell's modulus a fifth too high. The moduli are Voigt's averages, an upper bound. Neighbours are counted within 0.4 Å of the sum of their covalent radii but not across four-membered rings, and their means are over the atoms. The mean bond length averages each kind of bond's median. The formation energy is from the elements' crystals and molecules, whose runs had their own cutoff and k-meshes, with no correction. The electrons' responses are plain r²SCAN's. The spectrum is of independent electrons on a finer mesh, with the empty bands raised by HSE06's shift. Tauc's line is fitted where α is 100,000 to 400,000 per cm. The index is at 1550 nm, from that spectrum alone. The index leaves out the defects' absorption, below the Tauc gap or under 0.25 eV in r²SCAN. A nearly gapless cell's index can be a fifth from the others'.", "check_against_measurements": {"summary": "Against measurements on chalcogenide films and glasses, this method's mean error, and its root-mean-square error in a change, were: density 3% low and 4% (32 cases, and 1 with no value); Young's modulus 14% low and 20% (32 cases); index 7% high and 11% (18 cases); dielectric constant κ 4% high and 24% (8 cases, and 2 with no value); Tauc gap 22% low and 29% (27 cases). Over amorphous materials of all sorts, they were 1% high and 2% for 50 bond lengths, and 1% high and 13% for 53 coordination numbers. Between like materials the Tauc gap did no better than predicting no change. There were too few cases to judge dielectric constant κ. No formation energy or thermal conductivity was compared.", "properties": {"density": {"bar": "met", "least_change_taken_as_resolved": "10%"}, "Young's modulus": {"bar": "missed, with an error in a change of 20%, against a bar of 13% and 44% for predicting no change", "least_change_taken_as_resolved": "22%"}, "refractive index": {"bar": "missed, with an error in a change of 11%, against a bar of 3.5% and 22% for predicting no change", "least_change_taken_as_resolved": "13%"}, "mean bond length": {"bar": "missed, with an error in a change of 2.7% among films, against a bar of 2% and 22% for predicting no change", "least_change_taken_as_resolved": "4%"}, "mean coordination number": {"bar": "missed, with an error in a change of 13% (15% among films), against a bar of 10% and 69% for predicting no change", "least_change_taken_as_resolved": "17%"}}, "failed": {"Tauc gap, between like materials": "an error in a change of 29%, against a bar of 9% and 24% for predicting no change"}}, "atoms_in_the_cell": {"As": 26, "Se": 70, "Sn": 7}, "density_g_per_cm3": 4.489, "youngs_modulus_gpa": 13.541, "mean_coordination": 2.408, "mean_bond_length_angstrom": 2.453, "formation_energy_ev_per_atom": -0.072, "bulk_modulus_gpa": 12.24, "shear_modulus_gpa": 5.146, "failures": [], "structure_from_the_learned_potential": {"cubic_cell_side_angstrom": 14.437, "positions_angstrom": {"As": [[1.027, 0.831, 13.102], [3.765, 0.929, 10.13], [6.924, 10.273, 12.2], [12.442, 5.015, 5.721], [8.565, 3.265, 8.997], [3.335, 13.724, 1.155], [7.238, 4.613, 12.038], [11.266, 4.601, 0.834], [9.132, 7.896, 12.015], [11.025, 10.035, 8.038], [13.277, 13.483, 7.883], [13.25, 7.366, 8.846], [11.945, 7.723, 13.745], [8.423, 7.602, 14.385], [9.63, 2.448, 13.03], [12.884, 1.559, 0.564], [3.365, 3.885, 0.841], [10.345, 13.46, 2.33], [4.02, 6.892, 13.063], [14.267, 10.316, 6.883], [4.906, 8.278, 6.545], [3.089, 4.144, 4.583], [5.681, 5.888, 2.791], [0.915, 5.994, 7.127], [11.053, 14.081, 10.969], [4.391, 0.865, 5.425]], "Se": [[12.654, 3.573, 13.593], [7.226, 7.717, 6.898], [13.914, 8.583, 5.216], [4.611, 13.323, 4.094], [4.587, 9.375, 8.636], [3.247, 5.605, 7.499], [0.132, 14.196, 4.651], [12.896, 9.619, 12.521], [14.067, 10.866, 14.129], [11.492, 3.212, 4.405], [5.491, 4.397, 4.647], [2.464, 9.218, 2.429], [2.488, 13.374, 13.387], [12.108, 11.911, 2.819], [6.675, 4.545, 9.693], [9.677, 4.655, 12.002], [2.952, 1.888, 3.774], [7.109, 2.253, 7.346], [6.47, 0.987, 2.134], [13.722, 7.141, 0.813], [0.483, 9.138, 8.856], [4.962, 0.932, 0.327], [6.944, 8.145, 11.024], [1.453, 7.331, 5.194], [0.145, 4.379, 10.274], [11.655, 12.92, 6.186], [14.018, 6.551, 11.003], [2.192, 10.578, 6.23], [10.656, 8.044, 6.699], [11.316, 8.469, 9.836], [9.429, 5.201, 7.842], [2.46, 5.317, 2.557], [3.674, 2.365, 12.034], [12.419, 1.557, 10.382], [11.672, 4.47, 7.929], [13.726, 13.622, 2.547], [1.487, 14.279, 10.194], [8.392, 13.484, 13.626], [9.314, 10.308, 12.032], [4.809, 11.785, 0.928], [3.308, 3.364, 8.228], [4.097, 6.428, 10.689], [8.577, 11.992, 3.063], [6.772, 9.341, 14.436], [5.272, 10.307, 5.258], [8.099, 5.829, 3.07], [5.172, 13.702, 11.077], [2.025, 12.007, 10.122], [8.821, 10.721, 8.749], [0.119, 3.924, 6.156], [0.832, 1.722, 0.968], [10.441, 12.695, 0.041], [6.155, 9.366, 3.321], [12.41, 12.43, 9.889], [7.279, 2.247, 12.527], [8.685, 1.416, 5.842], [2.262, 5.325, 13.603], [12.834, 3.876, 2.6], [5.714, 4.499, 0.815], [2.601, 8.799, 12.647], [12.372, 1.278, 8.073], [2.732, 14.305, 6.912], [10.386, 8.707, 0.865], [1.381, 11.364, 2.439], [6.006, 12.973, 9.013], [8.066, 11.658, 6.728], [13.267, 14.251, 13.35], [9.05, 14.367, 9.665], [9.492, 2.971, 0.973], [10.423, 8.781, 4.471]], "Sn": [[8.002, 7.954, 4.469], [1.117, 8.864, 0.275], [3.728, 11.886, 8.165], [9.467, 13.792, 7.194], [2.713, 4.291, 10.622], [6.992, 13.035, 1.347], [2.173, 12.624, 4.634]]}}, "structure_relaxed_by_dft": {"cubic_cell_side_angstrom": 14.538, "positions_angstrom": {"As": [[1.04, 0.822, 13.19], [3.762, 0.968, 10.235], [6.973, 10.56, 12.501], [12.539, 4.926, 5.672], [8.675, 3.385, 8.976], [3.375, 13.854, 1.158], [7.289, 4.564, 12.12], [11.349, 4.578, 0.801], [8.979, 8.041, 11.998], [11.152, 10.161, 8.147], [13.381, 13.534, 8.038], [13.391, 7.455, 8.893], [12.053, 7.757, 13.763], [8.506, 7.719, 14.465], [9.741, 2.434, 13.125], [13.032, 1.559, 0.592], [3.437, 3.966, 0.775], [10.376, 13.501, 2.405], [4.074, 6.926, 13.017], [14.388, 10.373, 6.835], [4.907, 8.388, 6.837], [3.139, 4.048, 4.601], [5.627, 5.993, 2.865], [0.962, 5.981, 7.116], [11.135, 14.186, 11.116], [4.334, 0.743, 5.461]], "Se": [[12.729, 3.534, 13.655], [7.239, 7.703, 7.075], [14.048, 8.553, 5.221], [4.569, 13.302, 4.118], [4.562, 9.62, 8.861], [3.325, 5.552, 7.439], [0.183, 14.111, 4.731], [13.041, 9.613, 12.481], [14.272, 10.926, 13.996], [11.67, 3.075, 4.359], [5.56, 4.309, 4.558], [2.482, 9.255, 2.342], [2.627, 13.565, 13.428], [12.176, 11.959, 2.822], [6.799, 4.666, 9.765], [9.738, 4.654, 12.129], [2.9, 1.769, 3.819], [7.192, 2.303, 7.385], [6.555, 0.923, 2.217], [13.811, 7.252, 0.77], [0.461, 9.277, 8.892], [5.053, 0.935, 0.402], [6.715, 8.457, 11.288], [1.483, 7.33, 5.169], [0.139, 4.397, 10.371], [11.775, 13.092, 6.291], [14.186, 6.609, 11.041], [2.234, 10.576, 6.239], [10.777, 8.196, 6.747], [11.367, 8.448, 9.856], [9.563, 5.273, 7.762], [2.444, 5.204, 2.598], [3.679, 2.456, 12.118], [12.582, 1.528, 10.54], [11.789, 4.505, 7.919], [13.808, 13.651, 2.594], [1.483, 14.389, 10.306], [8.384, 13.519, 13.795], [9.333, 10.432, 12.071], [4.804, 11.868, 0.974], [3.383, 3.316, 8.236], [4.014, 6.46, 10.612], [8.612, 12.006, 3.151], [6.97, 9.524, 0.196], [5.353, 10.439, 5.653], [8.038, 6.122, 3.067], [5.147, 13.767, 11.068], [2.016, 12.116, 10.165], [8.92, 10.883, 8.823], [0.163, 3.906, 6.128], [0.884, 1.747, 0.957], [10.442, 12.736, 0.109], [6.005, 9.549, 3.587], [12.471, 12.506, 10.046], [7.38, 2.199, 12.579], [8.814, 1.475, 5.903], [2.28, 5.483, 13.741], [12.959, 3.904, 2.578], [5.742, 4.727, 0.8], [2.689, 8.879, 12.667], [12.528, 1.256, 8.245], [2.658, 14.333, 6.963], [10.522, 8.773, 0.778], [1.199, 11.311, 2.396], [5.963, 13.203, 8.933], [8.249, 11.831, 6.772], [13.423, 14.277, 13.538], [9.182, 0.013, 9.761], [9.61, 2.918, 1.0], [10.386, 8.87, 4.529]], "Sn": [[7.927, 8.137, 4.634], [1.152, 8.909, 0.16], [3.681, 12.068, 8.182], [9.593, 13.984, 7.298], [2.718, 4.29, 10.575], [7.03, 13.056, 1.434], [2.142, 12.503, 4.503]]}}, "run_times": ["melt and quench on a learned NEP in LAMMPS, and an anneal on PET-MAD-S 1.6, 6 runs (97 to 103 atoms): 856 to 1,405 s each on 4 vCPUs (AMD EPYC).", "r²SCAN+rVV10 relaxation in VASP, 6 runs (97 to 103 atoms): 476 to 2,268 s each on 16 vCPUs (AMD EPYC, Intel Xeon).", "r²SCAN response to a field in VASP, with no result: 71 s on 16 vCPUs (Intel Xeon).", "r²SCAN+rVV10 elastic constants in VASP, 6 runs (97 to 103 atoms): 797 to 1,978 s each on 16 vCPUs (AMD EPYC, Intel Xeon).", "HSE06 levels in VASP, 4 runs (97 to 103 atoms): 244 to 1,634 s each on 16 vCPUs (AMD EPYC, Intel Xeon).", "r²SCAN optical spectrum in VASP, 4 runs (97 to 103 atoms): 375 to 1,117 s each on 16 vCPUs (AMD EPYC, Intel Xeon).", "r²SCAN response to a field in VASP, 3 runs (97 to 103 atoms): 1,679 to 2,751 s each on 16 vCPUs (AMD EPYC).", "r²SCAN+rVV10 force constants in VASP, 3 runs (97 to 103 atoms): 456 to 671 s each on 16 vCPUs (AMD EPYC, Intel Xeon)."]}